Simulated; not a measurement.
{"formula": "BiRhSe", "space_group": "P2_13", "property": "Seebeck coefficient against doping and temperature", "of": {"carriers": "electrons"}, "method": {"name": "Boltzmann equation at a constant relaxation time, on r²SCAN's bands with spin–orbit coupling", "program": "The DFT code and BoltzTraP2 26.3.1", "known_error": "In our tests on 18 doped crystals with gaps under 1 eV in r²SCAN, it missed 76 measured coefficients by 24 μV/K in the median, and nine in ten by under 100."}, "notes": ["BoltzTraP2 interpolated the bands from 271 k-points that symmetry leaves distinct, and misses further points near the edges by about 2 meV.", "The undoped values hang on the gap, and the coefficient above all on the assumption that electrons and holes have the same relaxation time.", "Each mass is that of one parabolic band with as many electrons and the same conductivity or Seebeck coefficient. Those are of the electrons alone, and count the undoped crystal's own among them.", "While one sign of carrier conducts, the coefficient depends on how the relaxation time changes with energy, and not on its length. The second set of values has scattering in proportion to the density of states, which in doped crystals missed measurements by more, nearly always falling short, and sometimes had the wrong sign.", "Doping only moves the Fermi level in the static crystal's bands, which is crude at 10²¹ per cm³. Phonon drag and polarons are left out, and whether the crystal can be so doped or so heated isn't calculated.", "The remaining notes are on the crystal's structure and ground state.", "Without spin–orbit coupling, the gap in r²SCAN of a compound of Pb, Bi or Po can be far wider than the real one, as it is in PbTe and Bi₂Te₃.", "With spin–orbit coupling a gap in r²SCAN is usually too narrow, so it needn't be nearer the real one than the gap without."], "caution": "Some of these results are doubtful; see the notes after them.", "structure": {"cell": {"a": 6.34}, "sites": [["Bi", "4a", 0.371, 0.371, 0.371], ["Rh", "4a", 0.0125, 0.0125, 0.0125], ["Se", "4a", 0.622, 0.622, 0.622]], "relaxed_in": "r²SCAN", "starting_structure": "a calculated one from the Materials Project"}, "values": {"net_doping_per_cm3": [1e+18, 1e+19, 1e+20, 1e+21], "seebeck_coefficient_microvolt_per_K": {"300 K": [-577, -428, -239, -85], "600 K": [89, -99, -313, -146], "900 K": [44, 19, -187, -182]}, "seebeck_coefficient_with_scattering_by_density_of_states_microvolt_per_K": {"300 K": [-439, -357, -184, -54], "600 K": [226, 113, -240, -105], "900 K": [140, 127, -36, -137]}, "conductivity_over_relaxation_time_1e18_per_ohm_m_s": {"300 K": [0.033, 0.31, 3.0, 29], "600 K": [0.75, 0.74, 3.0, 29], "900 K": [3.7, 3.6, 4.4, 28]}, "undoped_seebeck_coefficient_microvolt_per_K": {"300 K": 236, "600 K": 109, "900 K": 47}, "undoped_seebeck_coefficient_with_scattering_by_density_of_states_microvolt_per_K": {"300 K": 455, "600 K": 234, "900 K": 141}, "undoped_conductivity_over_relaxation_time_1e18_per_ohm_m_s": {"300 K": 0.012, "600 K": 0.76, "900 K": 3.7}, "undoped_carriers_of_each_sign_per_cm3": {"300 K": 1.2e+17, "600 K": 8.8e+18, "900 K": 5.1e+19}, "fermi_level_above_the_conduction_band_bottom_eV": {"300 K": [-0.12, -0.06, 0.01, 0.12], "600 K": [-0.18, -0.16, -0.06, 0.1], "900 K": [-0.19, -0.19, -0.12, 0.07]}, "conductivity_mass_in_electron_masses": {"300 K": [0.91, 0.91, 0.93, 0.96], "600 K": [0.96, 0.96, 0.96, 0.98], "900 K": [1.0, 1.0, 1.0, 1.0]}, "seebeck_mass_in_electron_masses": {"300 K": [2.8, 2.8, 2.9, 3.0], "600 K": [2.9, 2.9, 2.9, 2.9], "900 K": [2.8, 2.8, 2.8, 2.8]}, "highest_power_factor_over_relaxation_time_1e10_W_per_m_K2_s": {"300 K": 23, "600 K": 61, "900 K": 91}, "doping_at_that_power_factor_per_cm3": {"300 K": 5e+20, "600 K": 1e+21, "900 K": 1e+21}, "seebeck_coefficient_at_that_power_factor_microvolt_per_K": {"300 K": -129, "600 K": -146, "900 K": -182}, "gap_of_these_bands_eV": 0.32}, "ground_state": {"method": "r²SCAN", "program": "dft", "energy_above_hull_meV_per_atom": 0, "magnetic_order": "none"}, "notes_on_the_results": {"notes": ["The undoped crystal's own electrons and holes change the coefficient by 10 μV/K or more up to 10¹⁸ per cm³ at 300 K, up to 10²⁰ at 600 K and up to 10²⁰ at 900 K, and the second set's often at heavier doping and lower temperature too. Those values, of which some even have their sign reversed, hang on the gap, and on giving electrons and holes the same relaxation time. r²SCAN usually makes a gap too narrow. HSE06 gives these bands a gap of 0.54 eV.", "The bands have a gap of 0.32 eV, against a gap of 0.44 eV without spin–orbit coupling.", "Within 0.3 eV of their bottom, the conduction bands have minima at a point near k = (0.47, 0.47, 0.47) (one valley), at a point near k = (0.5, 0.47, 0.48) (one valley, 0.02 eV higher), at a point near k = (0.1, 0.03, 0) (one valley, 0.02 eV higher) and at Γ (one valley, 0.13 eV higher). Here k is in the reciprocal axes of the conventional cell. Valleys with a barrier of under 15 meV between them count as one.", "The highest power factor is sought among the dopings of 10¹⁷ to 10²¹ per cm³ that give the coefficient the carriers' own sign, and leave the Fermi level within 0.5 eV of the gap. At 600 and 900 K it is still rising at one of those limits."]}, "run_times": {"this_property": ["r²SCAN+SOC single point with band energies, 4 runs (12 atoms, 5×5×5 k-mesh): from 22 s (bands at 2 k-points) to 2.0 min (bands at 149 k-points) on 16 vCPUs (AMD EPYC), summing to 4.8 min.", "BoltzTraP2, band interpolation and Boltzmann transport (12 atoms, 18 bands, 271 irreducible k-points): 12 s on 4 vCPUs (AMD EPYC).", "BoltzTraP2, band interpolation and search for valleys (12 atoms, 18 bands, 271 irreducible k-points): 9 s on 4 vCPUs (AMD EPYC).", "Together these used 77 vCPU-minutes."]}}